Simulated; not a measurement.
{"formula": "K4Cu3Cl10", "space_group": "I4/mmm", "property": "altermagnetism and spin splitting", "method": {"name": "r²SCAN+U (U = 3 eV on Cu)", "program": "dft", "known_error": "Its classing of a given order agreed with a second analysis for all 137 antiferromagnets in our tests, so it is as sure as the calculated order and structure."}, "notes": ["These values belong to the calculated collinear order, which may well not be the real one, and another order would have others.", "The remaining notes are on the crystal's structure and ground state.", "r²SCAN+U can choose the wrong magnetic order, or give one to a crystal that really has none."], "caution": "The crystal's structure or ground state is in some doubt; see the notes after the results.", "values": {"is_altermagnet": false, "largest_spin_moment_within_a_sphere_μB": 0.47}, "structure": {"cell": {"a": 4.858, "c": 34.321}, "sites": [["K", "4e", 0, 0, 0.3007], ["K", "4e", 0, 0, 0.431], ["Cu", "2a", 0, 0, 0], ["Cu", "4e", 0, 0, 0.1409], ["Cl", "4c", 0, 0.5, 0], ["Cl", "4e", 0, 0, 0.0732], ["Cl", "4e", 0, 0, 0.209], ["Cl", "8g", 0, 0.5, 0.1391]], "relaxed_in": "r²SCAN+U (U = 3 eV on Cu)", "starting_structure": "a calculated one from the Alexandria database"}, "ground_state": {"method": "r²SCAN+U", "program": "dft", "energy_above_hull_meV_per_atom": 49, "magnetic_order": "antiferromagnetic", "kind_of_order_is_decided_in_this_method": false}, "notes_on_the_results": {"notes": ["In the calculated order, spins are parallel out to 4.84 Å, and opposed in half of the Cu1–Cu1 pairs at 4.86 Å and in half of the Cu2–Cu2 pairs at 4.86 Å. An element's sites are numbered as they come in the structure. The real crystal's pattern can be another.", "It isn't an altermagnet, since a translation takes one spin's atoms to the other's, which makes the two spins' bands the same at every k-point. None of the orders that were searched is one.", "The remaining notes are on the crystal's structure and ground state.", "The magnetic order is undecided, since the lowest states are too close to rank with confidence.", "In its magnetic order, a distortion strains the crystal by up to 0.9%, which is averaged out in the structure that is given.", "The crystal comes out as a metal with its U, which suits insulators: a U favours moments, and an order of charges or orbitals that would open a gap can be missed."]}}